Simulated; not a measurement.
{"formula": "RhPt6Sb", "space_group": "P4/mmm", "property": "orbital make-up of the electronic states", "method": {"name": "r²SCAN, with Löwdin's projections of the states", "program": "our DFT code", "known_error": "In our tests on 61 crystals, our DFT code and VASP agreed within 0.05 eV on a centre and 1 point on a share nine times in ten, but another choice of orbitals often changes a share by 10 to 60% of itself, and typically moves a centre by 0.1 eV, or by 0.3 for an early metal's d and 0.7 for a metal's p."}, "notes": ["Our DFT code projects the states on free atoms' orbitals, made orthogonal by Löwdin's method, and our own script averages over energy, so counts and shares are approximate.", "A shell's centre is the mean energy of the middle 80% of its filled states, over all its element's atoms, and its marks are the means around their 10% and 90% points. Its count includes its share of the bonds, so a formally empty shell has one too.", "Energies are from the Fermi level, and states are counted down to −12 eV, or −17 for Sb 5s and Sb 5p. A shell may have gaps between its marks, so its centre is a mean and needn't be a level. Weight in a distant band can pull a mark far out, and the centre too.", "Densities of states are of both spins, and are converged to about 5%, except beside narrow peaks and in dips. Those at the Fermi level are averaged over about 0.1 eV, so beside a steep edge they take in its tail.", "The rest of the states lies in shells that aren't named, such as most elements' outer s, or in no orbital, as between the atoms. Most metals' empty p shells aren't projected on, so their neighbours' counts and shares take in part of that weight.", "These states are calculated without spin–orbit coupling, which would split Pt 5d and Sb 5p.", "The remaining notes are on the crystal's structure and ground state.", "The magnetic orders were compared without spin–orbit coupling, which is strong on Rh, and can change which is lowest.", "r²SCAN can give a metal moments that are too large, or that the real one lacks, and can choose the wrong order."], "caution": "The crystal's structure or ground state is in some doubt; see the notes after the results.", "structure": {"cell": {"a": 3.989, "c": 7.951}, "sites": [["Rh", "1a", 0, 0, 0], ["Pt", "1c", 0.5, 0.5, 0], ["Pt", "1d", 0.5, 0.5, 0.5], ["Pt", "4i", 0, 0.5, 0.2425], ["Sb", "1b", 0, 0, 0.5]], "relaxed_in": "r²SCAN", "starting_structure": "a calculated one from the Alexandria database"}, "values": {"filled_shells": {"Rh 4d": {"electrons_per_atom": 8.1, "centre_eV": -2.71, "lower_mark_eV": -5.6, "upper_mark_eV": -0.5}, "Pt 5d": {"electrons_per_atom": 9.0, "centre_eV": -3.49, "lower_mark_eV": -6.0, "upper_mark_eV": -0.9}, "Sb 5s": {"electrons_per_atom": 1.6, "centre_eV": -10.52, "lower_mark_eV": -12.5, "upper_mark_eV": -2.2}, "Sb 5p": {"electrons_per_atom": 3.1, "centre_eV": -5.83, "lower_mark_eV": -8.1, "upper_mark_eV": -1.9}}, "states_at_the_fermi_level_per_eV_per_atom": 1.01, "mean_states_per_eV_per_atom_in_ranges_from_the_fermi_level": {"−1.5 to 0 eV": 1.01, "−0.3 to 0 eV": 1.08, "0 to 0.3 eV": 1.07, "0 to 1.5 eV": 0.58}, "shares_at_the_fermi_level_percent": {"Pt 5d": 65, "Rh 4d": 25, "Sb 5p": 3, "Sb 5s": 2, "the rest": 5}, "states_at_the_fermi_level_per_eV_per_atom_of_its_element": {"Rh 4d": 1.98, "Pt 5d": 0.87, "Sb 5s": 0.17, "Sb 5p": 0.24}}, "ground_state": {"method": "r²SCAN", "program": "our DFT code", "energy_above_hull_meV_per_atom": 93, "magnetic_order": "antiferromagnetic", "kind_of_order_is_decided_in_this_method": false}, "notes_on_the_results": {"notes": ["Within 1.5 eV of the Fermi level the density of states, per eV and atom and averaged over about 0.1 eV, is highest (1.20) at −0.70 eV. Within 1.5 eV of the Fermi level it is lowest (0.31) at +0.70 eV.", "The remaining notes are on the crystal's structure and ground state.", "The magnetic order is undecided, since the lowest states are too close to rank with confidence."]}, "run_times": {"this_property": ["Our DFT code, r²SCAN single point with density of states (16 atoms, 243 k-points, 1,445-point k-mesh for the density of states, spin-polarised): 37 s on 16 vCPUs (AMD EPYC)."]}}